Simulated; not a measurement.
{"formula": "C12H24B2F8GdNa5O21", "space_group": "R32", "property": "magnetic ground state among collinear orders", "method": {"name": "r²SCAN+rVV10", "program": "dft", "known_error": "On compounds whose moments are Gd's in our tests, it told rightly whether a magnet has a net moment or is an antiferromagnet in 74 of 88, and gave a net moment to 14 of the 68 antiferromagnets. Its competing phases and elements may have used any of our builds. Put on one zero, their energies agreed within 0.13 meV per atom in nine of ten, but about one magnetic run in fifty ended in another state."}, "notes": ["The moments are spins alone, and a site's is that within a sphere whose radius is about 0.4 of its atom's shortest bond.", "The gap in r²SCAN+rVV10 is typically 20 to 30% too narrow, by our tests."], "caution": "Some of these results are doubtful; see the notes after them.", "structure": {"cell": {"a": 9.364, "c": 28.009}, "sites": [["Na", "6c", 0, 0, 0.3078], ["Na", "9d", 0.6936, 0, 0], ["Gd", "3b", 0, 0, 0.5], ["H", "18f", 0.0152, 0.4249, 0.4462], ["H", "18f", 0.0135, 0.1621, 0.1802], ["H", "18f", 0.0235, 0.402, 0.2981], ["H", "18f", 0.1108, 0.206, 0.6065], ["B", "6c", 0, 0, 0.0658], ["C", "18f", -0.0045, 0.5141, 0.1005], ["C", "18f", 0.0342, 0.2728, 0.1994], ["O", "9e", 0.2646, 0, 0.5], ["O", "18f", 0.0263, 0.8282, 0.4426], ["O", "18f", 0.0709, 0.2237, 0.6374], ["O", "18f", 0.0694, 0.8313, 0.2667], ["F", "6c", 0, 0, 0.1153], ["F", "18f", 0.0726, 0.163, 0.9514]], "relaxed_in": "r²SCAN+rVV10", "starting_structure": "a measured one from the Crystallography Open Database"}, "values": {"magnetic_order": "ferromagnetic", "kind_of_order_is_decided_in_this_method": false, "net_moment_μB_per_formula_unit": 7.0, "magnetisation_T": 0.12, "site_moments_μB": {"Gd": 6.89}}, "ground_state": {"method": "r²SCAN+rVV10", "program": "dft", "energy_above_hull_meV_per_atom": 116}, "notes_on_the_results": {"notes": ["Its volume ends 7% smaller than in the measured structure from which it began.", "The magnetic order is undecided, since the lowest states are too close to rank with confidence. One of them has opposed spins and no net moment, and the values are for another. The spins lie 9.4 Å or more apart and hardly couple, so they would be paramagnetic at all but the lowest temperatures.", "This is the lowest state found from four collinear starts. With the full k-points, and relaxed only where that promised a gain, the best other state, in which the share of Gd–Gd pairs that are opposed is none at 9.36 Å and all at 10.79 Å, lies within 0.1 meV per Gd of it."]}}